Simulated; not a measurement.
{"formula": "C14H16N6O4", "space_group": "P2_1", "property": "orbital make-up of the electronic states", "method": {"name": "r²SCAN+rVV10, with Löwdin's projections of the states", "program": "our DFT code", "known_error": "In our tests on 61 crystals, our DFT code and VASP agreed within 0.05 eV on a centre and 1 point on a share nine times in ten, but another choice of orbitals often changes a share by 10 to 60% of itself, and typically moves a centre by 0.1 eV, or by 0.3 for an early metal's d and 0.7 for a metal's p."}, "notes": ["Our DFT code projects the states on free atoms' orbitals, made orthogonal by Löwdin's method, and our own script averages over energy, so counts and shares are approximate.", "A shell's centre is the mean energy of the middle 80% of its filled states, over all its element's atoms, and its marks are the means around their 10% and 90% points. Its count includes its share of the bonds, so a formally empty shell has one too.", "What a shell has below the lowest energy that is counted, as in the 2s bands of N, O and F, is left out, so its count can be short.", "Energies are from the valence-band top, and states are counted down to −12 eV. A shell may have gaps between its marks, so its centre is a mean and needn't be a level. Weight in a distant band can pull a mark far out, and the centre too.", "The shares of the highest filled and the lowest empty state are means over any states that are degenerate with them. Those within 0.3 eV can differ, since a flatter band nearby can outweigh that state.", "The rest of the states lies in shells that aren't named, such as most elements' outer s, or in no orbital, as between the atoms.", "The remaining notes are on the crystal's structure and ground state.", "In a crystal of molecules, the gap in r²SCAN+rVV10 was typically 35 to 45% narrower than by G₀W₀ in our tests."], "structure": {"cell": {"a": 4.85, "b": 15.763, "c": 9.988, "beta": 101.41}, "sites": [["C", "2a", 0.0057, 0, 0.2903], ["C", "2a", 0.0882, 0.0339, 0.5684], ["C", "2a", 0.1233, 0.5755, 0.5219], ["C", "2a", 0.1645, 0.559, 0.6614], ["C", "2a", 0.2169, 0.9582, 0.3807], ["C", "2a", 0.2594, 0.9754, 0.5198], ["C", "2a", 0.2992, 0.1009, 0.0307], ["C", "2a", 0.3244, 0.8126, 0.9236], ["C", "2a", 0.3247, 0.3048, 0.8539], ["C", "2a", 0.3847, 0.6076, 0.7576], ["C", "2a", 0.4254, 0.1818, 0.9879], ["C", "2a", 0.4382, 0.239, 0.6599], ["C", "2a", 0.4609, 0.7329, 0.8839], ["C", "2a", 0.4643, 0.3626, 0.9715], ["H", "2a", 0.027, 0.4868, 0.8182], ["H", "2a", 0.1179, 0.0466, 0.677], ["H", "2a", 0.1177, 0.1156, 0.0773], ["H", "2a", 0.1469, 0.7953, 0.9709], ["H", "2a", 0.1408, 0.3359, 0.7918], ["H", "2a", 0.2332, 0.0581, 0.9444], ["H", "2a", 0.2596, 0.6202, 0.4839], ["H", "2a", 0.2274, 0.2582, 0.608], ["H", "2a", 0.3497, 0.9127, 0.342], ["H", "2a", 0.4251, 0.9433, 0.59], ["H", "2a", 0.4371, 0.1717, 0.686], ["H", "2a", 0.3649, 0.2488, 0.1673], ["H", "2a", 0.4008, 0.6663, 0.0634], ["H", "2a", 0.415, 0.7502, 0.4078], ["H", "2a", 0.4291, 0.914, 0.0714], ["H", "2a", 0.4381, 0.1257, 0.2908], ["O", "2a", 0.2146, 0.2294, 0.9002], ["O", "2a", 0.2577, 0.6836, 0.7947], ["O", "2a", 0.4673, 0.7894, 0.2214], ["O", "2a", 0.4879, 0.5578, 0.8742], ["N", "2a", 0.0198, 0.8469, 0.7239], ["N", "2a", 0.1725, 0.335, 0.3591], ["N", "2a", 0.2288, 0.8694, 0.8061], ["N", "2a", 0.2353, 0.3976, 0.0324], ["N", "2a", 0.2859, 0.4613, 0.1032], ["N", "2a", 0.2972, 0.5198, 0.1703]], "relaxed_in": "r²SCAN+rVV10", "starting_structure": "a measured one from the Crystallography Open Database"}, "values": {"filled_shells": {"C 2p": {"electrons_per_atom": 2.7, "centre_eV": -4.9, "lower_mark_eV": -9.2, "upper_mark_eV": -0.9}, "H 1s": {"electrons_per_atom": 0.7, "centre_eV": -5.07, "lower_mark_eV": -9.6, "upper_mark_eV": -1.6}, "O 2p": {"electrons_per_atom": 4.4, "centre_eV": -3.65, "lower_mark_eV": -8.4, "upper_mark_eV": -0.7}, "N 2p": {"electrons_per_atom": 3.0, "centre_eV": -4.85, "lower_mark_eV": -8.2, "upper_mark_eV": -0.6}}, "shares_within_0.3_eV_of_the_valence_band_top_percent": {"C 2p": 51, "N 2p": 23, "O 2p": 22, "H 1s": 2, "the rest": 2}, "shares_within_0.3_eV_of_the_conduction_band_bottom_percent": {"N 2p": 80, "C 2p": 7, "H 1s": 3, "the rest": 10}, "shares_of_the_highest_filled_state_percent": {"C 2p": 86, "O 2p": 6, "N 2p": 6, "H 1s": 2, "the rest": 1}, "shares_of_the_lowest_empty_state_percent": {"N 2p": 76, "C 2p": 9, "H 1s": 4, "the rest": 11}}, "ground_state": {"method": "r²SCAN+rVV10", "program": "our DFT code", "energy_above_hull_meV_per_atom": 363, "magnetic_order": "none"}, "run_times": {"this_property": ["Our DFT code, r²SCAN+rVV10 single point with density of states (80 atoms, 54 k-points, 288-point k-mesh for the density of states): 12 min on 16 vCPUs (Intel Xeon)."]}}